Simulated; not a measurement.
{"formula": "Sr5V3O12F", "space_group": "P6_3/m", "property": "surface energy and band edges", "of": {"face": "(1 0 -1 0)", "termination": "O, with Sr at 1.35 Å, half a plane of F at 1.43 Å, V at 1.71 Å, 2 O at 2.23 Å, O at 2.54 Å and Sr at 3.51 Å beneath it as cut"}, "method": {"name": "r²SCAN on a slab", "program": "dft"}, "notes": ["The cut isn't flat, but goes round some atoms.", "The cut breaks 16.1 Sr–O (2.52 to 2.78 Å) and 2.7 Sr–F (2.45 Å) bonds per nm², for the two new faces together.", "The slab is bare and stoichiometric. A learned potential (PET-OMat) chose its cut and starting positions, from which r²SCAN relaxed it, with its middle held.", "The remaining notes are on the crystal's structure and ground state.", "In our tests on thirteen oxides of pentavalent V, the gap in r²SCAN was from 13% narrower than the measured one to 30% wider, and more often wider."], "caution": "Some of these results are doubtful; see the notes after them.", "structure": {"cell": {"a": 10.008, "c": 7.43}, "sites": [["Sr", "4f", "1/3", "2/3", 0.0011], ["Sr", "6h", 0.0097, 0.2494, 0.25], ["V", "6h", 0.3991, 0.3678, 0.25], ["O", "6h", 0.1656, 0.6825, 0.25], ["O", "6h", 0.5297, 0.1268, 0.25], ["O", "12i", 0.0918, 0.3411, 0.5675], ["F", "2a", 0, 0, 0.25]], "relaxed_in": "r²SCAN", "starting_structure": "a calculated one from the Materials Project", "slab": {"atoms": 84, "thickness_A": 17.3, "surface_cell": {"a": 7.43, "b": 10.01, "gamma": 90.0}}}, "values": {"surface_energy_J_per_m2": null, "ionisation_energy_eV": null, "electron_affinity_eV": null}, "ground_state": {"method": "r²SCAN", "program": "dft", "energy_above_hull_meV_per_atom": 0, "magnetic_order": "none"}, "notes_on_the_results": {"notes": ["More than 3.5 Å below the face, neighbouring atoms move 0.5 Å against each other as the slab relaxes, so it may no longer be a piece of this crystal. So its figures are unreliable, and none is given as a value."], "on_the_method": {"known_error": "None applies, since it gives no value."}}, "run_times": {"this_property": ["The learned potential PET-OMat, first guess at the structure, which DFT may not use (42 atoms): 9 s on 4 vCPUs (AMD EPYC).", "The learned potential PET-OMat, screening and relaxations of candidate slabs, 4 runs: from 2.6 min (at most 128 atoms, 1 face) to 18 min (at most 200 atoms, 6 faces) on 16 vCPUs (AMD EPYC), summing to 38 min.", "r²SCAN relaxation in a fixed cell, 5 runs (cell with vacuum): from 30 s (84 atoms, 4 k-points, 5 steps) to 1.8 min (126 atoms, 4 k-points, 6 steps) on 16 vCPUs (AMD EPYC), summing to 4.6 min.", "r²SCAN single point, 7 runs (cell with vacuum): from 14 s (84 atoms, 4 k-points) to 59 s (126 atoms, 4 k-points) on 16 vCPUs (AMD EPYC), summing to 3.2 min.", "r²SCAN single point, 3 runs (42 atoms): from 25 s (16 k-points) to 49 s (20 k-points) on 4 vCPUs (AMD EPYC), summing to 1.7 min.", "r²SCAN single point with band energies, 2 runs (126 atoms, 4 k-points, cell with vacuum): 58 s (bands at 6 k-points) and 1.7 min (bands at 14 k-points) on 16 vCPUs (AMD EPYC).", "r²SCAN single point with band energies (42 atoms, 12 k-points, bands at 1 k-point): 19 s on 4 vCPUs (AMD EPYC).", "HSE06 single point with band energies (42 atoms, 12 k-points, bands at 6 k-points): 81 s on 16 vCPUs (AMD EPYC).", "HSE06 single point, 2 runs (84 atoms, cell with vacuum): 84 s (2 k-points) and 97 s (4 k-points) on 16 vCPUs (AMD EPYC).", "Together these used 14 vCPU-hours.", "These runs were for 3 cuts of its faces together."]}}